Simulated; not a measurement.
{"series": "on α-cristobalite SiO₂(101) with 4.9 single silanols per nm²: VOL₃ binds at O–H and loses L as HL", "what_changes": "the ligand L", "about": "These values are gathered from the members' own records, and the series may have further members that aren't given here. A pair of members is compared in the methods that have both. The methods disagree on it if two put it in opposite orders, each by more than any stated margin, and it's otherwise too close to tell if one is within that margin. Signs are counted likewise. A percentage is null where the mean size is within the margin. Agreement between methods doesn't show that they're right.", "quantities": [{"quantity": "the barrier from the lowest earlier minimum on the surface to the saddle, in eV", "methods_and_checks": [{"for": ["Cl"], "about": "Plane-wave PAW DFT on slabs in the DFT code, with no zero-point terms. A learned potential proposed the structures, r²SCAN+rVV10 converged them, and any other method is a single point on those. This sort of step missed our check against measurements. Against 4 measured apparent activation energies, of silanes with silica's OH and of water with Al–CH₃, with zero-point terms added, r²SCAN+rVV10 was off by 0.27 eV on average (31% of their mean size), and too low in 2. On the same structures the error was 0.26 eV (30%) in HSE06-D3(BJ), 0.28 eV (33%) in rev-vdW-DF2, 0.48 eV (56%) in RPBE. Of 5 differences over 0.3 eV between those cases, r²SCAN+rVV10 had the right sign in 3, and was off by 0.45 eV (55%) on average. One reference was measured in supercritical CO₂, and one is our slope through two measured rates. No barrier of a metal precursor, or on a nitride, was checked. As a rough test of energies, one molecule's ligand exchanges in r²SCAN+rVV10 released this share of a whole cycle's measured heat, which includes the film's condensation: 72% for Al₂O₃. RPBE has no dispersion term, so can put a state that dispersion binds, as it does a large adsorbed molecule, far too high. The methods' agreement is therefore also counted without it. A value “on a cluster” is a hybrid's on the slab, corrected to the named method on a cluster that is cut from it, and so isn't independent of that hybrid's."}, {"for": ["OiPr"], "about": "Plane-wave PAW DFT on slabs in the DFT code, with no zero-point terms. A learned potential proposed the structures, r²SCAN+rVV10 converged them, and any other method is a single point on those. This sort of step missed our check against measurements. Against 4 measured apparent activation energies, of silanes with silica's OH and of water with Al–CH₃, with zero-point terms added, r²SCAN+rVV10 was off by 0.27 eV on average (31% of their mean size), and too low in 2. On the same structures the error was 0.26 eV (30%) in HSE06-D3(BJ), 0.28 eV (33%) in rev-vdW-DF2, 0.48 eV (56%) in RPBE. Of 5 differences over 0.3 eV between those cases, r²SCAN+rVV10 had the right sign in 3, and was off by 0.45 eV (55%) on average. One reference was measured in supercritical CO₂, and one is our slope through two measured rates. No barrier of a metal precursor, or on a nitride, was checked. As a rough test of energies, one molecule's ligand exchanges in r²SCAN+rVV10 released this share of a whole cycle's measured heat, which includes the film's condensation: 72% for Al₂O₃. RPBE has no dispersion term, so can put a state that dispersion binds, as it does a large adsorbed molecule, far too high. The methods' agreement is therefore also counted without it."}], "members": [{"member": "Cl", "r²SCAN+rVV10": 0.58, "HSE06-D3(BJ)": 0.53, "rev-vdW-DF2": 0.52, "RPBE": 0.46, "ωB97M-V": 0.62}, {"member": "OiPr", "r²SCAN+rVV10": 0.75, "HSE06-D3(BJ)": 0.81, "rev-vdW-DF2": 0.73, "RPBE": 0.55, "ωB97M-V": 0.84}], "agreement": {"margin": 0.03, "all methods but RPBE": {"on_each_member's_sign": {"agree": 2, "disagree": 0}, "on_each_pair's_order": {"agree": 1, "disagree": 0}}, "all methods": {"on_each_member's_sign": {"agree": 2, "disagree": 0}, "on_each_pair's_order": {"agree": 1, "disagree": 0}}, "HSE06-D3(BJ) against r²SCAN+rVV10": {"on_each_member's_sign": {"agree": 2, "disagree": 0}, "on_each_pair's_order": {"agree": 1, "disagree": 0}, "mean_difference": 0.005, "mean_absolute_difference_as_percent_of_the_mean_size": 8.3, "mean_absolute_difference_in_changes_between_members_as_percent_of_their_mean_size": 64.7}, "rev-vdW-DF2 against r²SCAN+rVV10": {"on_each_member's_sign": {"agree": 2, "disagree": 0}, "on_each_pair's_order": {"agree": 1, "disagree": 0}, "mean_difference": -0.04, "mean_absolute_difference_as_percent_of_the_mean_size": 6.0, "mean_absolute_difference_in_changes_between_members_as_percent_of_their_mean_size": 23.5}, "ωB97M-V against r²SCAN+rVV10": {"on_each_member's_sign": {"agree": 2, "disagree": 0}, "on_each_pair's_order": {"agree": 1, "disagree": 0}, "mean_difference": 0.065, "mean_absolute_difference_as_percent_of_the_mean_size": 9.8, "mean_absolute_difference_in_changes_between_members_as_percent_of_their_mean_size": 29.4}, "RPBE against r²SCAN+rVV10": {"on_each_member's_sign": {"agree": 2, "disagree": 0}, "on_each_pair's_order": {"agree": 1, "disagree": 0}, "mean_difference": -0.16, "mean_absolute_difference_as_percent_of_the_mean_size": 24.1, "mean_absolute_difference_in_changes_between_members_as_percent_of_their_mean_size": 47.1}}}, {"quantity": "the largest rise on the whole way from the reactants to the products, any desorption included, in eV", "methods_and_checks": [{"for": ["Cl"], "about": "Plane-wave PAW DFT on slabs in the DFT code, with no zero-point terms. A learned potential proposed the structures, r²SCAN+rVV10 converged them, and any other method is a single point on those. This sort of step missed our check against measurements. Against 4 measured apparent activation energies, of silanes with silica's OH and of water with Al–CH₃, with zero-point terms added, r²SCAN+rVV10 was off by 0.27 eV on average (31% of their mean size), and too low in 2. On the same structures the error was 0.26 eV (30%) in HSE06-D3(BJ), 0.28 eV (33%) in rev-vdW-DF2, 0.48 eV (56%) in RPBE. Of 5 differences over 0.3 eV between those cases, r²SCAN+rVV10 had the right sign in 3, and was off by 0.45 eV (55%) on average. One reference was measured in supercritical CO₂, and one is our slope through two measured rates. No barrier of a metal precursor, or on a nitride, was checked. As a rough test of energies, one molecule's ligand exchanges in r²SCAN+rVV10 released this share of a whole cycle's measured heat, which includes the film's condensation: 72% for Al₂O₃. RPBE has no dispersion term, so can put a state that dispersion binds, as it does a large adsorbed molecule, far too high. The methods' agreement is therefore also counted without it. A value “on a cluster” is a hybrid's on the slab, corrected to the named method on a cluster that is cut from it, and so isn't independent of that hybrid's."}, {"for": ["OiPr"], "about": "Plane-wave PAW DFT on slabs in the DFT code, with no zero-point terms. A learned potential proposed the structures, r²SCAN+rVV10 converged them, and any other method is a single point on those. This sort of step missed our check against measurements. Against 4 measured apparent activation energies, of silanes with silica's OH and of water with Al–CH₃, with zero-point terms added, r²SCAN+rVV10 was off by 0.27 eV on average (31% of their mean size), and too low in 2. On the same structures the error was 0.26 eV (30%) in HSE06-D3(BJ), 0.28 eV (33%) in rev-vdW-DF2, 0.48 eV (56%) in RPBE. Of 5 differences over 0.3 eV between those cases, r²SCAN+rVV10 had the right sign in 3, and was off by 0.45 eV (55%) on average. One reference was measured in supercritical CO₂, and one is our slope through two measured rates. No barrier of a metal precursor, or on a nitride, was checked. As a rough test of energies, one molecule's ligand exchanges in r²SCAN+rVV10 released this share of a whole cycle's measured heat, which includes the film's condensation: 72% for Al₂O₃. RPBE has no dispersion term, so can put a state that dispersion binds, as it does a large adsorbed molecule, far too high. The methods' agreement is therefore also counted without it."}], "members": [{"member": "Cl", "r²SCAN+rVV10": 0.58, "HSE06-D3(BJ)": 0.53, "rev-vdW-DF2": 0.52, "RPBE": 0.89, "ωB97M-V": 0.62}, {"member": "OiPr", "r²SCAN+rVV10": 0.77, "HSE06-D3(BJ)": 0.81, "rev-vdW-DF2": 0.73, "RPBE": 0.88, "ωB97M-V": 0.84}], "agreement": {"margin": 0.03, "all methods but RPBE": {"on_each_member's_sign": {"agree": 2, "disagree": 0}, "on_each_pair's_order": {"agree": 1, "disagree": 0}}, "all methods": {"on_each_member's_sign": {"agree": 2, "disagree": 0}, "on_each_pair's_order": {"agree": 0, "disagree": 0, "too_close_to_tell": 1}}, "HSE06-D3(BJ) against r²SCAN+rVV10": {"on_each_member's_sign": {"agree": 2, "disagree": 0}, "on_each_pair's_order": {"agree": 1, "disagree": 0}, "mean_difference": -0.005, "mean_absolute_difference_as_percent_of_the_mean_size": 6.7, "mean_absolute_difference_in_changes_between_members_as_percent_of_their_mean_size": 47.4}, "rev-vdW-DF2 against r²SCAN+rVV10": {"on_each_member's_sign": {"agree": 2, "disagree": 0}, "on_each_pair's_order": {"agree": 1, "disagree": 0}, "mean_difference": -0.05, "mean_absolute_difference_as_percent_of_the_mean_size": 7.4, "mean_absolute_difference_in_changes_between_members_as_percent_of_their_mean_size": 10.5}, "ωB97M-V against r²SCAN+rVV10": {"on_each_member's_sign": {"agree": 2, "disagree": 0}, "on_each_pair's_order": {"agree": 1, "disagree": 0}, "mean_difference": 0.055, "mean_absolute_difference_as_percent_of_the_mean_size": 8.1, "mean_absolute_difference_in_changes_between_members_as_percent_of_their_mean_size": 15.8}, "RPBE against r²SCAN+rVV10": {"on_each_member's_sign": {"agree": 2, "disagree": 0}, "on_each_pair's_order": {"agree": 0, "disagree": 0, "too_close_to_tell": 1}, "mean_difference": 0.21, "mean_absolute_difference_as_percent_of_the_mean_size": 31.1, "mean_absolute_difference_in_changes_between_members_as_percent_of_their_mean_size": 105.3}}}, {"quantity": "the saddle's energy from the gas, in eV", "methods_and_checks": [{"for": ["Cl"], "about": "Plane-wave PAW DFT on slabs in the DFT code, with no zero-point terms. A learned potential proposed the structures, r²SCAN+rVV10 converged them, and any other method is a single point on those. This sort of step missed our check against measurements. Against 4 measured apparent activation energies, of silanes with silica's OH and of water with Al–CH₃, with zero-point terms added, r²SCAN+rVV10 was off by 0.27 eV on average (31% of their mean size), and too low in 2. On the same structures the error was 0.26 eV (30%) in HSE06-D3(BJ), 0.28 eV (33%) in rev-vdW-DF2, 0.48 eV (56%) in RPBE. Of 5 differences over 0.3 eV between those cases, r²SCAN+rVV10 had the right sign in 3, and was off by 0.45 eV (55%) on average. One reference was measured in supercritical CO₂, and one is our slope through two measured rates. No barrier of a metal precursor, or on a nitride, was checked. As a rough test of energies, one molecule's ligand exchanges in r²SCAN+rVV10 released this share of a whole cycle's measured heat, which includes the film's condensation: 72% for Al₂O₃. RPBE has no dispersion term, so can put a state that dispersion binds, as it does a large adsorbed molecule, far too high. The methods' agreement is therefore also counted without it. A value “on a cluster” is a hybrid's on the slab, corrected to the named method on a cluster that is cut from it, and so isn't independent of that hybrid's."}, {"for": ["OiPr"], "about": "Plane-wave PAW DFT on slabs in the DFT code, with no zero-point terms. A learned potential proposed the structures, r²SCAN+rVV10 converged them, and any other method is a single point on those. This sort of step missed our check against measurements. Against 4 measured apparent activation energies, of silanes with silica's OH and of water with Al–CH₃, with zero-point terms added, r²SCAN+rVV10 was off by 0.27 eV on average (31% of their mean size), and too low in 2. On the same structures the error was 0.26 eV (30%) in HSE06-D3(BJ), 0.28 eV (33%) in rev-vdW-DF2, 0.48 eV (56%) in RPBE. Of 5 differences over 0.3 eV between those cases, r²SCAN+rVV10 had the right sign in 3, and was off by 0.45 eV (55%) on average. One reference was measured in supercritical CO₂, and one is our slope through two measured rates. No barrier of a metal precursor, or on a nitride, was checked. As a rough test of energies, one molecule's ligand exchanges in r²SCAN+rVV10 released this share of a whole cycle's measured heat, which includes the film's condensation: 72% for Al₂O₃. RPBE has no dispersion term, so can put a state that dispersion binds, as it does a large adsorbed molecule, far too high. The methods' agreement is therefore also counted without it."}], "members": [{"member": "Cl", "r²SCAN+rVV10": 0.05, "HSE06-D3(BJ)": -0.03, "rev-vdW-DF2": 0.15, "RPBE": 0.89, "ωB97M-V": 0.13}, {"member": "OiPr", "r²SCAN+rVV10": -0.63, "HSE06-D3(BJ)": -0.63, "rev-vdW-DF2": -0.52, "RPBE": 0.88, "ωB97M-V": -0.59}], "agreement": {"margin": 0.03, "all methods but RPBE": {"on_each_member's_sign": {"agree": 1, "disagree": 0, "too_close_to_tell": 1}, "on_each_pair's_order": {"agree": 1, "disagree": 0}}, "all methods": {"on_each_member's_sign": {"agree": 0, "disagree": 1, "too_close_to_tell": 1}, "on_each_pair's_order": {"agree": 0, "disagree": 0, "too_close_to_tell": 1}}, "HSE06-D3(BJ) against r²SCAN+rVV10": {"on_each_member's_sign": {"agree": 1, "disagree": 0, "too_close_to_tell": 1}, "on_each_pair's_order": {"agree": 1, "disagree": 0}, "mean_difference": -0.04, "mean_absolute_difference_as_percent_of_the_mean_size": 11.8, "mean_absolute_difference_in_changes_between_members_as_percent_of_their_mean_size": 11.8}, "rev-vdW-DF2 against r²SCAN+rVV10": {"on_each_member's_sign": {"agree": 2, "disagree": 0}, "on_each_pair's_order": {"agree": 1, "disagree": 0}, "mean_difference": 0.105, "mean_absolute_difference_as_percent_of_the_mean_size": 30.9, "mean_absolute_difference_in_changes_between_members_as_percent_of_their_mean_size": 1.5}, "ωB97M-V against r²SCAN+rVV10": {"on_each_member's_sign": {"agree": 2, "disagree": 0}, "on_each_pair's_order": {"agree": 1, "disagree": 0}, "mean_difference": 0.06, "mean_absolute_difference_as_percent_of_the_mean_size": 17.6, "mean_absolute_difference_in_changes_between_members_as_percent_of_their_mean_size": 5.9}, "RPBE against r²SCAN+rVV10": {"on_each_member's_sign": {"agree": 1, "disagree": 1}, "on_each_pair's_order": {"agree": 0, "disagree": 0, "too_close_to_tell": 1}, "mean_difference": 1.18, "mean_absolute_difference_as_percent_of_the_mean_size": 345.6, "mean_absolute_difference_in_changes_between_members_as_percent_of_their_mean_size": 98.5}}}, {"quantity": "the adsorption energy, in eV", "methods_and_checks": [{"for": ["Cl"], "about": "Plane-wave PAW DFT on slabs in the DFT code, with no zero-point terms. A learned potential proposed the structures, r²SCAN+rVV10 converged them, and any other method is a single point on those. This sort of step missed our check against measurements. Against 4 measured apparent activation energies, of silanes with silica's OH and of water with Al–CH₃, with zero-point terms added, r²SCAN+rVV10 was off by 0.27 eV on average (31% of their mean size), and too low in 2. On the same structures the error was 0.26 eV (30%) in HSE06-D3(BJ), 0.28 eV (33%) in rev-vdW-DF2, 0.48 eV (56%) in RPBE. Of 5 differences over 0.3 eV between those cases, r²SCAN+rVV10 had the right sign in 3, and was off by 0.45 eV (55%) on average. One reference was measured in supercritical CO₂, and one is our slope through two measured rates. No barrier of a metal precursor, or on a nitride, was checked. As a rough test of energies, one molecule's ligand exchanges in r²SCAN+rVV10 released this share of a whole cycle's measured heat, which includes the film's condensation: 72% for Al₂O₃. RPBE has no dispersion term, so can put a state that dispersion binds, as it does a large adsorbed molecule, far too high. The methods' agreement is therefore also counted without it. A value “on a cluster” is a hybrid's on the slab, corrected to the named method on a cluster that is cut from it, and so isn't independent of that hybrid's."}, {"for": ["OiPr"], "about": "Plane-wave PAW DFT on slabs in the DFT code, with no zero-point terms. A learned potential proposed the structures, r²SCAN+rVV10 converged them, and any other method is a single point on those. This sort of step missed our check against measurements. Against 4 measured apparent activation energies, of silanes with silica's OH and of water with Al–CH₃, with zero-point terms added, r²SCAN+rVV10 was off by 0.27 eV on average (31% of their mean size), and too low in 2. On the same structures the error was 0.26 eV (30%) in HSE06-D3(BJ), 0.28 eV (33%) in rev-vdW-DF2, 0.48 eV (56%) in RPBE. Of 5 differences over 0.3 eV between those cases, r²SCAN+rVV10 had the right sign in 3, and was off by 0.45 eV (55%) on average. One reference was measured in supercritical CO₂, and one is our slope through two measured rates. No barrier of a metal precursor, or on a nitride, was checked. As a rough test of energies, one molecule's ligand exchanges in r²SCAN+rVV10 released this share of a whole cycle's measured heat, which includes the film's condensation: 72% for Al₂O₃. RPBE has no dispersion term, so can put a state that dispersion binds, as it does a large adsorbed molecule, far too high. The methods' agreement is therefore also counted without it."}], "members": [{"member": "Cl", "r²SCAN+rVV10": -0.52, "HSE06-D3(BJ)": -0.56, "rev-vdW-DF2": -0.37, "RPBE": 0.43, "ωB97M-V": -0.48}, {"member": "OiPr", "r²SCAN+rVV10": -1.38, "HSE06-D3(BJ)": -1.44, "rev-vdW-DF2": -1.24, "RPBE": 0.33, "ωB97M-V": -1.43}], "agreement": {"margin": 0.03, "all methods but RPBE": {"on_each_member's_sign": {"agree": 2, "disagree": 0}, "on_each_pair's_order": {"agree": 1, "disagree": 0}}, "all methods": {"on_each_member's_sign": {"agree": 0, "disagree": 2}, "on_each_pair's_order": {"agree": 1, "disagree": 0}}, "HSE06-D3(BJ) against r²SCAN+rVV10": {"on_each_member's_sign": {"agree": 2, "disagree": 0}, "on_each_pair's_order": {"agree": 1, "disagree": 0}, "mean_difference": -0.05, "mean_absolute_difference_as_percent_of_the_mean_size": 5.3, "mean_absolute_difference_in_changes_between_members_as_percent_of_their_mean_size": 2.3}, "rev-vdW-DF2 against r²SCAN+rVV10": {"on_each_member's_sign": {"agree": 2, "disagree": 0}, "on_each_pair's_order": {"agree": 1, "disagree": 0}, "mean_difference": 0.145, "mean_absolute_difference_as_percent_of_the_mean_size": 15.3, "mean_absolute_difference_in_changes_between_members_as_percent_of_their_mean_size": 1.2}, "ωB97M-V against r²SCAN+rVV10": {"on_each_member's_sign": {"agree": 2, "disagree": 0}, "on_each_pair's_order": {"agree": 1, "disagree": 0}, "mean_difference": -0.005, "mean_absolute_difference_as_percent_of_the_mean_size": 4.7, "mean_absolute_difference_in_changes_between_members_as_percent_of_their_mean_size": 10.5}, "RPBE against r²SCAN+rVV10": {"on_each_member's_sign": {"agree": 0, "disagree": 2}, "on_each_pair's_order": {"agree": 1, "disagree": 0}, "mean_difference": 1.33, "mean_absolute_difference_as_percent_of_the_mean_size": 140.0, "mean_absolute_difference_in_changes_between_members_as_percent_of_their_mean_size": 88.4}}}, {"quantity": "the reaction energy, in eV", "methods_and_checks": [{"for": ["Cl"], "about": "Plane-wave PAW DFT on slabs in the DFT code, with no zero-point terms. A learned potential proposed the structures, r²SCAN+rVV10 converged them, and any other method is a single point on those. This sort of step missed our check against measurements. Against 4 measured apparent activation energies, of silanes with silica's OH and of water with Al–CH₃, with zero-point terms added, r²SCAN+rVV10 was off by 0.27 eV on average (31% of their mean size), and too low in 2. On the same structures the error was 0.26 eV (30%) in HSE06-D3(BJ), 0.28 eV (33%) in rev-vdW-DF2, 0.48 eV (56%) in RPBE. Of 5 differences over 0.3 eV between those cases, r²SCAN+rVV10 had the right sign in 3, and was off by 0.45 eV (55%) on average. One reference was measured in supercritical CO₂, and one is our slope through two measured rates. No barrier of a metal precursor, or on a nitride, was checked. As a rough test of energies, one molecule's ligand exchanges in r²SCAN+rVV10 released this share of a whole cycle's measured heat, which includes the film's condensation: 72% for Al₂O₃. RPBE has no dispersion term, so can put a state that dispersion binds, as it does a large adsorbed molecule, far too high. The methods' agreement is therefore also counted without it. A value “on a cluster” is a hybrid's on the slab, corrected to the named method on a cluster that is cut from it, and so isn't independent of that hybrid's."}, {"for": ["OiPr"], "about": "Plane-wave PAW DFT on slabs in the DFT code, with no zero-point terms. A learned potential proposed the structures, r²SCAN+rVV10 converged them, and any other method is a single point on those. This sort of step missed our check against measurements. Against 4 measured apparent activation energies, of silanes with silica's OH and of water with Al–CH₃, with zero-point terms added, r²SCAN+rVV10 was off by 0.27 eV on average (31% of their mean size), and too low in 2. On the same structures the error was 0.26 eV (30%) in HSE06-D3(BJ), 0.28 eV (33%) in rev-vdW-DF2, 0.48 eV (56%) in RPBE. Of 5 differences over 0.3 eV between those cases, r²SCAN+rVV10 had the right sign in 3, and was off by 0.45 eV (55%) on average. One reference was measured in supercritical CO₂, and one is our slope through two measured rates. No barrier of a metal precursor, or on a nitride, was checked. As a rough test of energies, one molecule's ligand exchanges in r²SCAN+rVV10 released this share of a whole cycle's measured heat, which includes the film's condensation: 72% for Al₂O₃. RPBE has no dispersion term, so can put a state that dispersion binds, as it does a large adsorbed molecule, far too high. The methods' agreement is therefore also counted without it."}], "members": [{"member": "Cl", "r²SCAN+rVV10": -0.22, "HSE06-D3(BJ)": -0.31, "rev-vdW-DF2": -0.17, "RPBE": 0.09, "ωB97M-V": -0.25}, {"member": "OiPr", "r²SCAN+rVV10": -0.66, "HSE06-D3(BJ)": -0.8, "rev-vdW-DF2": -0.58, "RPBE": -0.03, "ωB97M-V": -0.71}], "agreement": {"margin": 0.03, "all methods but RPBE": {"on_each_member's_sign": {"agree": 2, "disagree": 0}, "on_each_pair's_order": {"agree": 1, "disagree": 0}}, "all methods": {"on_each_member's_sign": {"agree": 0, "disagree": 1, "too_close_to_tell": 1}, "on_each_pair's_order": {"agree": 1, "disagree": 0}}, "HSE06-D3(BJ) against r²SCAN+rVV10": {"on_each_member's_sign": {"agree": 2, "disagree": 0}, "on_each_pair's_order": {"agree": 1, "disagree": 0}, "mean_difference": -0.115, "mean_absolute_difference_as_percent_of_the_mean_size": 26.1, "mean_absolute_difference_in_changes_between_members_as_percent_of_their_mean_size": 11.4}, "rev-vdW-DF2 against r²SCAN+rVV10": {"on_each_member's_sign": {"agree": 2, "disagree": 0}, "on_each_pair's_order": {"agree": 1, "disagree": 0}, "mean_difference": 0.065, "mean_absolute_difference_as_percent_of_the_mean_size": 14.8, "mean_absolute_difference_in_changes_between_members_as_percent_of_their_mean_size": 6.8}, "ωB97M-V against r²SCAN+rVV10": {"on_each_member's_sign": {"agree": 2, "disagree": 0}, "on_each_pair's_order": {"agree": 1, "disagree": 0}, "mean_difference": -0.04, "mean_absolute_difference_as_percent_of_the_mean_size": 9.1, "mean_absolute_difference_in_changes_between_members_as_percent_of_their_mean_size": 4.5}, "RPBE against r²SCAN+rVV10": {"on_each_member's_sign": {"agree": 0, "disagree": 1, "too_close_to_tell": 1}, "on_each_pair's_order": {"agree": 1, "disagree": 0}, "mean_difference": 0.47, "mean_absolute_difference_as_percent_of_the_mean_size": 106.8, "mean_absolute_difference_in_changes_between_members_as_percent_of_their_mean_size": 72.7}}}]}